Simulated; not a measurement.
{"formula": "Ba2HfP2N6", "space_group": "R-3m", "property": "large polarons", "method": {"name": "r²SCAN, by Fröhlich's model and Feynman's solution of it, from the band masses, the Born charges and the vibrations at Γ", "program": "dft", "known_error": "In our tests on six simple semiconductors and halides, the electrons' coupling lay within 20% of the value that follows from measurements in five (listed by Devreese, arXiv:cond-mat/0004497) and was half of it in CuCl (whose measured phonon we took from memory), and holes, edges of d or f bands and compounds of Pb, Bi or Po weren't tested."}, "notes": ["Spin–orbit coupling is left out. Where an edge is made of the levels of Hf, other than s levels, it can change that carrier's mass severalfold, and the other values change with the mass.", "Masses are in electron masses, at the polar phonons' energy from each band edge, and α is the Fröhlich coupling. The model leaves out short-range forces, which can trap a carrier whatever its α.", "The remaining notes are on the crystal's structure and ground state.", "The gap in r²SCAN is typically 20 to 30% too narrow, by our tests."], "values": {"electron_frohlich_coupling": 1.84, "electron_polaron_binding_meV": 104, "electron_polaron_mass_m_e": 1.0, "hole_frohlich_coupling": 2.04, "hole_polaron_binding_meV": 115, "hole_polaron_mass_m_e": 1.2, "mean_longitudinal_polar_phonon_meV": 56}, "structure": {"cell": {"a": 5.705, "c": 17.565}, "sites": [["Ba", "6c", 0, 0, 0.2169], ["Hf", "3a", 0, 0, 0], ["P", "6c", 0, 0, 0.4084], ["N", "18h", 0.1589, 0.8411, 0.5909]], "relaxed_in": "r²SCAN", "starting_structure": "a calculated one from the Alexandria database"}, "ground_state": {"method": "r²SCAN", "program": "dft", "energy_above_hull_meV_per_atom": 96, "magnetic_order": "none"}, "notes_on_the_results": {"notes": ["ε∞ is 5.51 and ε₀ is 18.8, and 1/ε∞ − 1/ε₀, as a mean over directions, is 0.129. The longitudinal polar modes that screen most lie between 31 and 148 meV. One mean stands for them only roughly.", "Electrons, at Γ: the conductivity mass is 0.68, and α uses ⟨√m⟩² = 0.74. Summed over the polar modes, α is 1.84, and with a mean phonon of 55 meV the length √(ħ/2mω) is 9.7 Å. The polaron is bound by 104 meV, and its mass is 1.0. By direction and band, the masses run from about 0.51 to 1.7 or more, so one mass stands for them only roughly.", "Holes, at Γ: the conductivity mass is 0.76, and α uses ⟨√m⟩² = 0.88. Summed over the polar modes, α is 2.04, and with a mean phonon of 55 meV the length √(ħ/2mω) is 8.9 Å. The polaron is bound by 115 meV, and its mass is 1.2. With the band's anisotropy, the coupling is taken to add to the polaron's mass as α = 2.32 would in a round band. By direction and band, the masses run from about 0.54 to 3.4 or more, so one mass stands for them only roughly."]}, "run_times": {"this_property": ["r²SCAN DFPT Γ-point phonons, permittivity and Born charges with their ground state (11 atoms, 108 k-points, further k-points of its own for the field's response): 50 s on 16 vCPUs (Intel Xeon).", "r²SCAN single point with band energies, 3 runs (11 atoms, 4×4×4 k-mesh): from 7 s (bands at 6 k-points) to 13 s (bands at 56 k-points) on 4 vCPUs (Intel Xeon), summing to 27 s.", "Together these used 15 vCPU-minutes."]}}